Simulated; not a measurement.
{"formula": "LaPt2ZnSi", "space_group": "P4/nmm", "property": "surface energy and work function", "of": {"face": "(1 1 2)", "termination": "Si, with Pt at 0.14 Å beneath it as cut"}, "method": {"name": "r²SCAN on a slab", "program": "dft", "known_error": "In our r²SCAN tests, work functions were 0.2 eV too low on average and up to 0.7 (37 faces of 16 crystals), and five elements' mean surface energies within 21% of measurement; compounds' are untested."}, "notes": ["The surface stress is rough: in our test on one face of a metal, it went from 0.8 to 1.9 N/m with the mesh and the thickness.", "The cut breaks 11.1 La–Pt (3.18 to 3.37 Å), 5.5 La–Si (3.29 Å), 5.5 La–Zn (3.36 Å), 5.5 Pt–Si (2.47 Å), 5.5 Pt–Zn (2.63 Å), 2.8 Pt–Pt (3.00 Å) and 2.8 Zn–Zn (3.00 Å) bonds per nm², for the two new faces together.", "The slab is bare and stoichiometric. A learned potential (PET-OMat) chose its cut and starting positions, from which r²SCAN relaxed it, with its middle held. A reconstruction may have been missed, and no other thickness was tried.", "The values leave out spin–orbit coupling."], "structure": {"origin_choice": 2, "cell": {"a": 4.244, "c": 10.454}, "sites": [["La", "2c", 0.25, 0.25, 0.2503], ["Pt", "2a", 0.75, 0.25, 0], ["Pt", "2c", 0.25, 0.25, 0.6485], ["Zn", "2b", 0.75, 0.25, 0.5], ["Si", "2c", 0.25, 0.25, 0.8791]], "relaxed_in": "r²SCAN", "starting_structure": "a guess, made by putting other elements into another crystal's structure, and relaxing or resizing it with learned potentials", "slab": {"atoms": 40, "thickness_A": 10.4, "surface_cell": {"a": 6.0, "b": 12.05, "gamma": 90.0}}}, "values": {"surface_energy_J_per_m2": 1.08, "work_function_eV": 3.74, "tensile_surface_stress_averaged_over_directions_N_per_m": 0.9, "outer_atoms_move_out_from_slab_middle_A": {"Si": -0.06}}, "ground_state": {"method": "r²SCAN", "program": "dft", "energy_above_hull_meV_per_atom": 1, "magnetic_order": "none"}, "run_times": {"this_property": ["The learned potential PET-OMat, first guess at the structure, which DFT may not use (10 atoms): 12 s on 4 vCPUs (AMD EPYC).", "The learned potential PET-OMat, screening and relaxations of candidate slabs, 3 runs (at most 112 atoms): from 30 s (1 face) to 3.0 min (13 faces) on 16 vCPUs (Intel Xeon), summing to 4.0 min.", "r²SCAN relaxation in a fixed cell, 4 runs (cell with vacuum): from 13 s (10 atoms, 81 k-points, 5 steps) to 65 s (40 atoms, 18 k-points, 5 steps) on 16 vCPUs (Intel Xeon), summing to 3.1 min.", "r²SCAN single point, 7 runs: from 13 s (10 atoms, 1,183 k-points) to 2.1 min (40 atoms, 45 k-points, cell with vacuum) on 16 vCPUs (Intel Xeon), summing to 6.5 min.", "r²SCAN single point (10 atoms, 169 k-points, cell with vacuum): 44 s on 4 vCPUs (Intel Xeon).", "Together these used 3.7 vCPU-hours.", "These runs were for 4 cuts of its faces together."]}}